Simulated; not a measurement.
{"formula": "C9H10AsNO4", "space_group": "P-1", "property": "refractive index and optical absorption", "method": {"name": "r²SCAN+rVV10 by independent particles, moved to HSE06's gap, without excitons, local fields, phonons or spin–orbit coupling", "program": "dft", "known_error": "In our tests on three crystals of molecules or rare-gas atoms the refractive index was 6 to 9% too high, partly because their relaxed cells are denser than the measured ones."}, "notes": ["Local fields, which are strong in a molecule or a molecular ion, would lower the index most along its bonds, and can halve the birefringence, though they hardly changed a carbonate's.", "The onsets rest on HSE06's gap, which is too narrow in such crystals, and leave out excitons, which lower a real edge and so take back much of that error, or reverse it. In our two tests, that gap lay 0.3 and 0.4 eV above the measured edge of absorption.", "Coordinates of k are in the reciprocal axes of the conventional cell.", "The remaining notes are on the crystal's structure and ground state.", "In a crystal of molecules, the gap in r²SCAN+rVV10 was typically 35 to 45% narrower than by G₀W₀ in our tests."], "values": {"refractive_index_at_long_wavelengths": 1.8, "electronic_permittivity": 3.24, "refractive_index_at_589_nm": 1.86, "refractive_index_at_589_nm_by_polarisation": {"at 38° from c": 1.56, "at 51° from a": 1.88, "at 45° from a": 2.12}, "birefringence_at_long_wavelengths": 0.466, "birefringence_at_589_nm": 0.558, "abbe_number": 16, "onset_of_direct_absorption_at_1_per_μm_eV": 3.99, "onset_above_band_gap_eV": 0.01, "onset_of_direct_absorption_at_10_per_μm_eV": 3.99, "direct_absorption_at_589_nm_per_μm": 0, "efficiency_of_an_ideal_solar_cell_0.5_μm_thick_by_direct_absorption_percent": 0.0}, "structure": {"cell": {"a": 7.976, "b": 8.021, "c": 8.256, "alpha": 96.97, "beta": 100.37, "gamma": 108.9}, "sites": [["C", "2i", 0.0108, 0.1678, 0.3573], ["C", "2i", 0.0293, 0.0011, 0.744], ["C", "2i", 0.0971, 0.8239, 0.0742], ["C", "2i", 0.1166, 0.794, 0.5648], ["C", "2i", 0.2029, 0.1302, 0.7648], ["C", "2i", 0.2727, 0.8397, 0.0318], ["C", "2i", 0.2878, 0.9235, 0.586], ["C", "2i", 0.2926, 0.709, 0.93], ["C", "2i", 0.3289, 0.0908, 0.6853], ["H", "2i", 0.0823, 0.6643, 0.4857], ["H", "2i", 0.1355, 0.4615, 0.1611], ["H", "2i", 0.1797, 0.585, 0.8735], ["H", "2i", 0.2323, 0.0685, 0.2255], ["H", "2i", 0.2359, 0.2615, 0.8391], ["H", "2i", 0.3866, 0.8916, 0.5259], ["H", "2i", 0.3871, 0.9629, 0.0894], ["H", "2i", 0.4122, 0.5676, 0.6213], ["H", "2i", 0.423, 0.7218, 0.9011], ["H", "2i", 0.461, 0.1948, 0.7016], ["As", "2i", 0.2345, 0.3604, 0.3872], ["O", "2i", 0.0457, 0.3064, 0.9849], ["O", "2i", 0.1993, 0.5231, 0.2788], ["O", "2i", 0.2856, 0.4698, 0.5905], ["O", "2i", 0.3956, 0.2912, 0.3336], ["N", "2i", 0.107, 0.9682, 0.1857]], "relaxed_in": "r²SCAN+rVV10", "starting_structure": "a measured one from the Crystallography Open Database"}, "ground_state": {"method": "r²SCAN+rVV10", "program": "dft", "energy_above_hull_meV_per_atom": 225, "magnetic_order": "none"}, "notes_on_the_results": {"notes": ["Every transition is moved up by 0.76 eV, which makes the least direct gap 3.99 eV, as in HSE06. That is also its band gap, to within 0.02 eV.", "The transition across r²SCAN+rVV10's least direct gap, at the zone-boundary point k = (0, 0.5, −0.5), is allowed: its Kane energy 2|p|²/m is 1.73 eV, as a mean over polarisations.", "Some polarisation reaches 1 per μm at 3.99 eV, and at 4.22 eV all of them do, a spread of 0.23 eV. The first polarisation lies at 41° from c and the last at 40° from a, 88° apart.", "Up to 11 eV, the mean ε₂, smoothed by 0.1 eV, has 6 peaks, of which the lowest in energy and the most prominent are 4.1 at 4.2 eV, 2.1 at 5.4 eV, 4.2 at 5.9 eV and 1.8 at 7.4 eV.", "The remaining notes are on the crystal's structure and ground state.", "Its volume ends 8% smaller than in the measured structure from which it began. The calculation leaves out thermal and zero-point expansion."]}, "run_times": {"this_property": ["HSE06 single point with band energies (50 atoms, 18 k-points, bands at 6 k-points): 43 s on 16 vCPUs (Intel Xeon).", "r²SCAN+rVV10 single point with independent-particle optics (50 atoms, 36 k-points, 209 bands, k·p interpolation between the k-points): 37 s on 16 vCPUs (AMD EPYC).", "r²SCAN+rVV10 single point with independent-particle optics (50 atoms, 36 k-points, 1 k-point for the optics, 70 empty bands): 26 s on 16 vCPUs (AMD EPYC).", "Together these used 28 vCPU-minutes."]}}